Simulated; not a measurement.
{"formula": "Mn2VGe", "space_group": "Fm-3m", "property": "surface energy and work function", "of": {"face": "(1 1 1)", "terminations": ["Mn, with Ge at 0.87 Å beneath it as cut", "V, with Mn at 0.87 Å beneath it as cut"]}, "method": {"name": "r²SCAN on a slab", "program": "dft", "known_error": "In our r²SCAN tests on four faces of Fe and Ni, work functions were 0.25 to 1.0 eV too low, and Fe's mean surface energy matched measurement; other magnets' are untested."}, "notes": ["The slab was started in the crystal's magnetic order, and no other was tried at the face.", "The surface stress is rough: in our test on one face of a metal, it went from 0.8 to 1.9 N/m with the mesh and the thickness.", "The moments are sizes, for each element's outermost atoms, however deep those lie. Each is within a sphere whose radius is about 0.4 of its atom's shortest bond, so a change in that bond at the face changes the value by that alone.", "The cut breaks 25.2 Mn–V (2.62 Å), 18.9 Mn–Mn (3.03 Å), 18.9 V–Ge (3.03 Å) and 12.6 Mn–Ge (2.62 Å) bonds per nm², for the two new faces together.", "The slab's two sides differ, so its energy and stress are their means, and any pair of numbers is in the order of the terminations.", "The slab is bare and stoichiometric. A learned potential (PET-OMat) chose its cut and starting positions, from which r²SCAN relaxed it, with its middle held. A reconstruction may have been missed, and no other thickness was tried.", "The remaining notes are on the crystal's structure and ground state.", "r²SCAN can give a metal moments that are too large, or that the real one lacks, and can choose the wrong order.", "r²SCAN's large moments on Mn made several metals' volumes over 5% too large in our tests."], "structure": {"cell": {"a": 6.057}, "sites": [["Mn", "8c", 0.25, 0.25, 0.25], ["V", "4a", 0, 0, 0], ["Ge", "4b", 0.5, 0.5, 0.5]], "relaxed_in": "r²SCAN", "starting_structure": "a calculated one from the Materials Project", "slab": {"atoms": 12, "thickness_A": 10.5, "surface_cell": {"a": 4.28, "b": 4.28, "gamma": 120.0}}}, "values": {"mean_surface_energy_J_per_m2": 1.76, "work_function_eV": [3.27, 3.76], "mean_tensile_surface_stress_averaged_over_directions_N_per_m": 1.2, "outer_atoms_move_out_from_slab_middle_A": [{"Mn": -0.11}, {"V": -0.17}], "moment_within_spheres_of_topmost_atoms_μB": [{"Mn": 3.89, "V": 1.86}, {"Mn": 3.21, "V": 2.36}], "their_moment_within_spheres_in_the_crystal_μB": [{"Mn": 3.48, "V": 1.89}, {"Mn": 3.48, "V": 1.89}]}, "ground_state": {"method": "r²SCAN", "program": "dft", "energy_above_hull_meV_per_atom": 0, "magnetic_order": "ferrimagnetic"}, "notes_on_the_results": {"notes": ["Another cut of this face gives 1.75 J/m², as the mean of its two sides."]}, "run_times": {"this_property": ["The learned potential PET-OMat, first guess at the structure, which DFT may not use (4 atoms): 7 s on 4 vCPUs (Intel Xeon).", "The learned potential PET-OMat, screening and relaxations of candidate slabs, 3 runs (at most 96 atoms): from 20 s (1 face) to 79 s (8 faces) on 16 vCPUs, summing to 2.1 min.", "r²SCAN relaxation in a fixed cell, 3 runs (spin-polarised, cell with vacuum): from 19 s (12 atoms, 81 k-points, 5 steps) to 3.0 min (24 atoms, 45 k-points, 6 steps) on 16 vCPUs, summing to 4.5 min.", "r²SCAN relaxation in a fixed cell (16 atoms, 81 k-points, spin-polarised, cell with vacuum, 4 steps): 71 s on 4 vCPUs (Intel Xeon 6975P-C).", "r²SCAN single point, 5 runs (spin-polarised): from 58 s (16 atoms, 169 k-points, cell with vacuum) to 3.1 min (20 atoms, 117 k-points, cell with vacuum) on 4 vCPUs (Intel Xeon), summing to 9.9 min.", "r²SCAN single point, 3 runs (spin-polarised): from 15 s (12 atoms, 169 k-points, cell with vacuum) to 2.7 min (24 atoms, 104 k-points, cell with vacuum) on 16 vCPUs (Intel Xeon), summing to 4.2 min.", "Together these used 3.6 vCPU-hours.", "These runs were for 4 cuts of its faces together."]}}